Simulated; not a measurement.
{"formula": "ZrO2", "space_group": "P4_2/nmc", "property": "a dopant's or impurity's charge states, levels and formation energy", "of": {"defect": "interstitial As"}, "series": ["Guests between the atoms in ZrO2 (P4_2/nmc)", "As between the atoms in different crystals"], "results": {"r²SCAN": {"method": {"name": "r²SCAN supercell at one k-point, searched from several starting structures in PBEsol, corrected for its size, and set against HSE06's band edges", "program": "VASP 6.6.1 for the supercells and the alignment of the band edges, and our DFT code for the host's permittivities, gap in HSE06 and competing phases, with our own scripts for the search, the relaxations and the size correction", "known_error": "As it's run here, against 10 measured levels of interstitials (all in Si or Ge), this method was 0.08 eV off on average, or 7% of the gap (18% at worst), where guessing mid-gap is 27% off. Any that it didn't find in the gap (2) count as at its edge. That passed our mark. The tests of the method as it's run here weren't blind: the calculation, and our rules for which values count, were refined after results on those cases had been seen, though nothing was fitted to them. Formation energies were checked only for 8 interstitial 3d metals in Si, and were 0.43 eV (16%) from measured ones on average, and mostly too low.", "formation_energies": "They are VASP's, and aren't shifted to our DFT code's, since no repeat in that code gave one. Only one of the host's elements is set by our DFT code's formation energy of the host. VASP's PAW files here are lighter, and on 247 binary compounds such files' formation energies differed from our DFT code's by 2% on average, but by up to 0.6 eV an ion in oxides."}, "values": {"stable_charges": null, "transition_levels": null, "formation_energy_with_fermi_level_at_valence_band_top_eV": null, "formation_energy_with_fermi_level_in_mid_gap_eV": null}}, "HSE06": {"method": {"name": "HSE06 supercell at one k-point, with the atoms relaxed from where r²SCAN left them after a search in PBEsol, and also from where the other hybrid did, and corrected for its size", "program": "Our DFT code, after the semilocal runs in VASP 6.6.1, with our own scripts for the search, the relaxations and the size correction", "known_error": "As it's run here, against 9 measured levels of interstitials (all in Si or Ge), this method was 0.13 eV off on average, or 12% of the gap (28% at worst), where guessing mid-gap is 26% off. Any that it didn't find in the gap (2) count as at its edge. That missed our pass mark, since it lacked over a fifth of the levels. It gave no value for 1 more. The tests of the method as it's run here weren't blind: the calculation, and our rules for which values count, were refined after results on those cases had been seen, though nothing was fitted to them."}, "values": {"stable_charges": null, "transition_levels": null}}, "DD-RSH-CAM": {"method": {"name": "DD-RSH-CAM supercell at one k-point, with the atoms relaxed from where r²SCAN left them after a search in PBEsol, and also from where the other hybrid did, and corrected for its size", "program": "Our DFT code, after the semilocal runs in VASP 6.6.1, with our own scripts for the search, the relaxations and the size correction", "known_error": "As it's run here, against 9 measured levels of interstitials (all in Si or Ge), this method was 0.23 eV off on average, or 20% of the gap (54% at worst), and mostly too high, where guessing mid-gap is 26% off. Any that it didn't find in the gap (2) count as at its edge. That missed our pass mark, since it lacked over a fifth of the levels. It gave no value for 1 more. The tests of the method as it's run here weren't blind: the calculation, and our rules for which values count, were refined after results on those cases had been seen, though nothing was fitted to them."}, "values": {"stable_charges": null, "transition_levels": null}}}, "agreement": "No functional gave this defect settled charges or levels, so there are none to compare.", "explaining_quantities": {"about": "These are for the first supercell, and the charges that came out stable, except those whose energy is only an estimate. Each functional relaxes from the last one's structure, and stops once it's predicted to gain under 8 meV more (16 in r²SCAN, after its first step), so distances may be a few hundredths of an Å off its own minimum, or still the last one's. One k-point can split bonds that should be equal, by as much as 6% for a soft centre in a narrow gap, and so a splitting of that size doesn't show a real distortion. A guest's move off its site may be false too. Orbitals are Kohn–Sham ones at the supercell's one k-point, which misses the band edges, and count from that functional's own valence-band top with no correction for the cell's charge, so they aren't transition levels. The nearest atoms needn't all be bonded.", "host_band_edges_on_r²SCAN's_structure_with_the_mean_potentials_aligned": {"r²SCAN": {"valence_band_top_eV": 0.0, "conduction_band_bottom_eV": 4.59}, "HSE06": {"valence_band_top_eV": -0.72, "conduction_band_bottom_eV": 4.99}}, "r²SCAN": {"moments_and_shares": "within VASP's atomic spheres", "by_charge": {"+5": {"is_settled": false, "nearest_atoms_Å": {"O": [1.8, 1.8, 1.82, 1.83, 1.85, 1.85]}, "largest_move_of_a_host_atom_Å": 0.9, "the_cell's_moment_μB": 0, "highest_filled_orbital": {"eV": 0.01, "percent_on_the_guest": 0}, "lowest_empty_orbital": {"eV": 4.44, "percent_on_the_guest": 15}}, "+3": {"is_settled": false, "nearest_atoms_Å": {"O": [1.77, 1.79, 1.86, 1.94]}, "largest_move_of_a_host_atom_Å": 1.59, "the_cell's_moment_μB": 0, "highest_filled_orbital": {"eV": 1.02, "percent_on_the_guest": 21}, "lowest_empty_orbital": {"eV": 4.5, "percent_on_the_guest": 0}}, "+1": {"is_settled": false, "nearest_atoms_Å": {"O": [1.95, 1.95, 2.12, 2.25]}, "largest_move_of_a_host_atom_Å": 0.75, "the_cell's_moment_μB": 0, "highest_filled_orbital": {"eV": 1.98, "percent_on_the_guest": 31}, "lowest_empty_orbital": {"eV": 4.45, "percent_on_the_guest": 10}}, "-2": {"is_settled": false, "nearest_atoms_Å": {"O": [2.33, 2.34, 2.62, 2.64, 2.76, 2.77, 2.78], "Zr": [2.51, 2.53, 2.61, 2.74, 2.77]}, "largest_move_of_a_host_atom_Å": 1.26, "the_cell's_moment_μB": 1, "moment_on_the_guest_μB": 0.24, "highest_filled_orbital": {"eV": 2.68, "percent_on_the_guest": 28}, "lowest_empty_orbital": {"eV": 3.5, "percent_on_the_guest": 25}}, "-3": {"is_settled": false, "nearest_atoms_Å": {"Zr": [2.57, 2.59, 2.62, 2.64], "O": [2.59, 2.63, 2.63, 2.64, 2.65, 2.66, 2.69, 2.69]}, "largest_move_of_a_host_atom_Å": 0.85, "the_cell's_moment_μB": 0, "highest_filled_orbital": {"eV": 2.29, "percent_on_the_guest": 30}, "lowest_empty_orbital": {"eV": 4.76, "percent_on_the_guest": 1}}}}, "HSE06": {"moments_and_shares": "Hirshfeld's and Voronoi's, in our DFT code", "by_charge": {"+5": {"is_settled": false, "nearest_atoms_Å": {"O": [1.78, 1.79, 1.81, 1.82, 1.83, 1.83]}, "largest_move_of_a_host_atom_Å": 0.89, "the_cell's_moment_μB": 0, "highest_filled_orbital": {"eV": 0.01, "percent_on_the_guest": 0}, "lowest_empty_orbital": {"eV": 5.67, "percent_on_the_guest": 7}}, "+3": {"is_settled": false, "nearest_atoms_Å": {"O": [1.76, 1.77, 1.86, 1.95]}, "largest_move_of_a_host_atom_Å": 1.59, "the_cell's_moment_μB": 0, "highest_filled_orbital": {"eV": 1.23, "percent_on_the_guest": 23}, "lowest_empty_orbital": {"eV": 5.6, "percent_on_the_guest": 0}}, "+1": {"is_settled": false, "nearest_atoms_Å": {"O": [1.9, 1.91, 2.14, 2.27]}, "largest_move_of_a_host_atom_Å": 0.74, "the_cell's_moment_μB": 0, "highest_filled_orbital": {"eV": 2.35, "percent_on_the_guest": 34}, "lowest_empty_orbital": {"eV": 5.57, "percent_on_the_guest": 12}}, "-1": {"is_settled": false, "nearest_atoms_Å": {"O": [1.87], "Zr": [2.49, 2.52, 2.54]}, "largest_move_of_a_host_atom_Å": 1.45, "the_cell's_moment_μB": 0, "highest_filled_orbital": {"eV": 2.18, "percent_on_the_guest": 35}, "lowest_empty_orbital": {"eV": 5.45, "percent_on_the_guest": 16}}, "-2": {"is_settled": false, "nearest_atoms_Å": {"O": [2.33, 2.34, 2.61, 2.63, 2.74, 2.77, 2.78], "Zr": [2.52, 2.56, 2.62, 2.73, 2.76]}, "largest_move_of_a_host_atom_Å": 1.24, "the_cell's_moment_μB": 1, "moment_on_the_guest_μB": 0.32, "highest_filled_orbital": {"eV": 3.14, "percent_on_the_guest": 33}, "lowest_empty_orbital": {"eV": 4.58, "percent_on_the_guest": 29}}, "-3": {"is_settled": false, "nearest_atoms_Å": {"Zr": [2.58, 2.61, 2.63, 2.64], "O": [2.59, 2.62, 2.62, 2.64, 2.65, 2.65, 2.69, 2.69]}, "largest_move_of_a_host_atom_Å": 0.84, "the_cell's_moment_μB": 0, "highest_filled_orbital": {"eV": 2.72, "percent_on_the_guest": 36}, "lowest_empty_orbital": {"eV": 5.86, "percent_on_the_guest": 4}}}}, "DD-RSH-CAM": {"moments_and_shares": "Hirshfeld's and Voronoi's, in our DFT code", "by_charge": {"+5": {"is_settled": false, "nearest_atoms_Å": {"O": [1.77, 1.78, 1.8, 1.81, 1.82, 1.82]}, "largest_move_of_a_host_atom_Å": 0.88, "the_cell's_moment_μB": 0, "highest_filled_orbital": {"eV": 0.02, "percent_on_the_guest": 0}, "lowest_empty_orbital": {"eV": 6.6, "percent_on_the_guest": 3}}, "+3": {"is_settled": false, "nearest_atoms_Å": {"O": [1.74, 1.75, 1.85, 1.95]}, "largest_move_of_a_host_atom_Å": 1.57, "the_cell's_moment_μB": 0, "highest_filled_orbital": {"eV": 1.41, "percent_on_the_guest": 26}, "lowest_empty_orbital": {"eV": 6.56, "percent_on_the_guest": 0}}, "-1": {"is_settled": false, "nearest_atoms_Å": {"O": [1.85], "Zr": [2.5, 2.53, 2.54]}, "largest_move_of_a_host_atom_Å": 1.42, "the_cell's_moment_μB": 0, "highest_filled_orbital": {"eV": 2.47, "percent_on_the_guest": 37}, "lowest_empty_orbital": {"eV": 6.36, "percent_on_the_guest": 16}}, "-2": {"is_settled": false, "nearest_atoms_Å": {"O": [2.38, 2.38, 2.59, 2.66, 2.74, 2.77, 2.78], "Zr": [2.55, 2.57, 2.63, 2.76, 2.77]}, "largest_move_of_a_host_atom_Å": 1.23, "the_cell's_moment_μB": 1, "moment_on_the_guest_μB": 0.35, "highest_filled_orbital": {"eV": 3.14, "percent_on_the_guest": 37}, "lowest_empty_orbital": {"eV": 5.29, "percent_on_the_guest": 32}}, "-3": {"is_settled": false, "nearest_atoms_Å": {"Zr": [2.59, 2.61, 2.63, 2.65], "O": [2.59, 2.62, 2.63, 2.65, 2.66, 2.66, 2.7, 2.7]}, "largest_move_of_a_host_atom_Å": 0.85, "the_cell's_moment_μB": 0, "highest_filled_orbital": {"eV": 2.98, "percent_on_the_guest": 38}, "lowest_empty_orbital": {"eV": 6.73, "percent_on_the_guest": 4}}}}}, "structure": {"host": {"relaxed_in": "r²SCAN", "relaxed_by": "our DFT code", "origin_choice": 2, "cell": {"a": 3.601, "c": 5.227}, "sites": [["Zr", "2a", 0.75, 0.25, 0.75], ["O", "4d", 0.25, 0.25, 0.0532]], "starting_structure": "a calculated one from the Materials Project"}, "defect_in_r²SCAN": {"supercell_vectors_Å": [[3.601, 7.202, -5.227], [3.601, 7.202, 5.227], [7.202, -3.601, -5.227]], "the_16_nearest_atoms_from_the_guest_by_charge_Å": {"+5, not settled": [["O", 1.79, 0.02, 0.12], ["O", -1.8, -0.01, 0.15], ["O", 0.05, -1.38, 1.19], ["O", -0.05, 1.38, 1.19], ["O", 0.0, -1.3, -1.31], ["O", -0.01, 1.31, -1.31], ["Zr", 0.0, 0.01, 2.78], ["Zr", 2.05, -1.87, -0.86], ["Zr", -2.06, 1.88, -0.85], ["Zr", -2.03, -1.9, -0.89], ["Zr", 2.02, 1.91, -0.89], ["O", -1.93, 0.0, -2.37], ["O", 1.91, 0.0, -2.41], ["Zr", -0.01, 0.0, -3.35], ["O", 1.97, 0.16, 3.01], ["O", -1.96, -0.13, 3.04]], "+3, not settled": [["O", -1.48, 0.01, 0.98], ["O", 1.53, -0.03, 0.93], ["O", 0.04, -1.85, 0.16], ["O", -0.01, 1.92, 0.32], ["Zr", 0.0, -0.16, -2.49], ["O", -1.91, -0.41, -1.77], ["O", 1.87, -0.61, -1.79], ["O", -0.04, 1.88, -2.49], ["Zr", 1.76, 1.89, 1.8], ["Zr", -1.76, 1.97, 1.73], ["Zr", 1.73, -2.01, 1.73], ["Zr", -1.89, -1.84, 1.85], ["O", -0.02, -1.95, 2.71], ["O", -0.08, 1.73, 2.86], ["O", -0.08, -2.18, -2.76], ["Zr", 3.55, 0.01, -0.92]], "+1, not settled": [["O", 0.06, 1.93, 0.23], ["O", 1.59, -0.05, -1.13], ["O", -1.75, 0.19, 1.18], ["O", -0.01, -2.22, 0.38], ["Zr", 0.1, -0.04, 2.46], ["O", 1.95, 0.52, 1.45], ["Zr", -1.92, 1.73, -0.66], ["Zr", -1.83, -1.98, -0.66], ["O", -2.32, -0.14, -1.52], ["O", -0.34, 1.67, -2.27], ["O", 0.0, -1.88, -2.15], ["Zr", 2.13, 1.87, -0.42], ["Zr", 1.9, -2.14, -0.56], ["Zr", -0.01, -0.09, -3.22], ["O", -0.08, 1.83, 3.16], ["O", 0.01, -1.97, 3.12]], "-2, not settled": [["O", -0.43, -1.96, -1.17], ["O", -0.28, 2.05, 1.1], ["Zr", 1.8, 1.66, 0.52], ["Zr", -0.48, -0.18, -2.48], ["Zr", 1.56, -2.03, 0.5], ["O", 2.61, -0.26, -0.05], ["O", -1.18, 1.68, -1.67], ["Zr", -2.14, 1.69, 0.29], ["O", -0.27, -2.21, 1.63], ["Zr", -1.98, -1.87, 0.46], ["O", 1.56, -0.1, 2.29], ["O", -2.74, -0.22, -0.47], ["O", -1.99, -0.21, 2.06], ["O", 1.5, -0.41, -2.85], ["Zr", -0.24, -0.38, 3.22], ["O", 1.36, 3.15, -0.84]], "-3, not settled": [["Zr", 1.91, 1.72, 0.09], ["O", 0.01, 2.49, 0.71], ["Zr", -1.81, 1.86, -0.09], ["Zr", 1.74, -1.96, -0.04], ["O", -2.5, -0.05, -0.8], ["O", 2.52, -0.13, -0.73], ["Zr", -1.89, -1.84, 0.05], ["O", 0.23, -1.93, -1.79], ["O", 1.84, 0.28, 1.88], ["O", -0.06, -2.51, 0.85], ["O", -0.56, 1.79, -1.93], ["O", -1.87, -0.54, 1.86], ["Zr", -0.07, -0.08, -2.74], ["Zr", -0.02, -0.12, 2.75], ["O", -0.02, 1.76, 3.46], ["O", 1.83, -0.14, -3.45]]}}}, "notes": {"on all the methods": ["Charges from +5 to −3 were calculated, in a supercell of 60 atoms whose images lie 9.6 Å apart. There, at one mean-value k-point, away from Γ, VASP relaxed 31 defect structures with PBEsol, and then, with r²SCAN, the best at each charge that the defect held. A relaxation stops, often at its first step in the second functional, once it is predicted to gain under 4 meV more in the first or 8 meV in the second (16 after its first step), and that gain is counted. One that runs out of steps may have up to 50 meV left. The size correction (after Kumagai and Oba) uses a static permittivity of 18 to 76 by axis.", "Only its likeliest places were calculated, so a lower one may have been missed.", "A guest that takes a host atom's site, and leaves that atom between the others, can count as this defect too, but the search often misses such forms. The values aren't compared with those of the two as separate defects, which may cost less.", "Only the nearest neighbours are listed, so longer bonds may be left out.", "Every value leaves out spin–orbit coupling, which in r²SCAN hardly changes the host's gap.", "The host was relaxed with its symmetry kept. On a coarser k-mesh that both codes took, VASP's gap with the supercell's PAW files differs from our DFT code's in HSE06 by +0.002 eV (+0.0%), and in DD-RSH-CAM by +0.007 eV (+0.1%).", "DD-RSH-CAM's share of exact exchange comes from the electronic permittivity in r²SCAN, and wasn't made self-consistent. Fitted to the screening in the random-phase approximation on r²SCAN's bands, its inverse range is 1.49 Å⁻¹.", "The search can miss a lower structure. In the quickest 59 settled defects of a random sample, twelve further random starting structures at each charge that they held lowered the least energy at some Fermi level by over 0.1 eV in 8, in r²SCAN's first supercell, and by up to 1.3 eV (26% of that gap). This record's search had no such random structures.", "To scale any error here, 0.1 eV is 1.8% of this crystal's gap in HSE06. The tests and other runs of ours that the methods' notes cite mostly used earlier builds of the programs."], "on r²SCAN": ["The band edges are HSE06's, by our DFT code, 5.7 eV apart, with the top placed by VASP. Aligned by the mean electrostatic potential, HSE06's valence-band top lies 0.72 eV below r²SCAN's, and its conduction-band bottom 0.40 eV above r²SCAN's, whose gap is 4.59 eV with the supercell's settings. Unless it is said below, a deep level stays put while those edges move, so its depth changes by that edge's shift.", "The defect's levels aren't settled, since at a charge of −1 and −3 a rearrangement reached the far half of the cell. Started from the same rearrangement, the perfect supercell gains nothing that matters in PBEsol, so the rearrangement is the defect's own, and reaches too far for this cell.", "The study goes on without counting those runs of the defect, so none of the numbers below is settled. As the Fermi level rises through the gap, the defect's charge goes from +5 to +3, then +1, then −2, then −3. (+5/+3) lies 2.84 eV above the valence-band top and 2.86 eV below the conduction-band bottom. It takes more than one electron at once (negative U), and there the charge +4 lies 0.77 eV higher. (+3/+1) lies 3.85 eV above the valence-band top and 1.86 eV below the conduction-band bottom. It takes more than one electron at once (negative U), and there the charge +2 lies 0.63 eV higher. (+1/−2) lies 3.94 eV above the valence-band top and 1.77 eV below the conduction-band bottom. It takes more than one electron at once (negative U), and there the charge 0 lies 0.25 eV higher and −1 lies 0.01 eV higher. (−2/−3) lies 4.47 eV above the valence-band top and 1.24 eV below the conduction-band bottom.", "At a charge of −3, it has 6 Zr at 2.57 to 2.76 Å and 8 O at 2.59 to 2.69 Å, and 5 O atoms have moved 0.6 to 0.9 Å off their sites. At a charge of −2, with one unpaired electron and 68% of the atoms' spin on one As, one O and two Zr, it has 7 O at 2.33 to 2.78 Å and 5 Zr at 2.51 to 2.77 Å, and 2 O atoms have moved 1.0 to 1.3 Å away from it. At a charge of +1, it has 4 O at 1.95 to 2.25 Å, and one O atom has moved 0.7 Å off its site. At a charge of +3, it has 4 O at 1.77 to 1.94 Å, and one Zr atom has moved 1.6 Å away from it. At a charge of +5, it has 6 O at 1.80 to 1.85 Å, and one Zr atom has moved 0.9 Å away from it.", "Formation energy, not settled: 5.29 eV with the Fermi level in mid-gap (−8.97 eV at the valence-band top and 3.59 eV at the conduction-band bottom), under the conditions of growth that favour the defect most, with a chemical potential, counted from the element at 0 K, of 0.00 eV for As, in equilibrium with elemental As. Where the energy is below zero, the defect would form until it had moved the Fermi level.", "At a charge of −2 the defect can capture a hole from the valence-band top, which frees 3.93 eV. Its luminescence isn't settled, since its levels aren't, so these numbers are only for information. The atoms then rearrange, by 15.2 amu^½ Å in mass-weighted distance, and give 0.95 eV to phonons, so the emission peaks at 2.99 eV. Of that relaxation, 0.34 eV is the correction for the cell's size, mostly for the ions' polarisation beyond it. The motion and its forces are only those within the cell. An atom moves by 1.5 Å or more, even to the nearest copy of the final structure. By the forces that set off that motion, the phonons' mean energy is 71 meV, and so the Huang–Rhys factor is 13. That makes the band 0.61 eV wide at half its height in the cold, and 0.65 eV at 300 K. The two states' parabolas cross 2.4 eV up, which is the classical barrier to capture without light. Any error in HSE06's gap passes into these energies. This capture is at the level (−1/−2), 3.93 eV above the valence-band top and 1.77 eV below the conduction-band bottom. That isn't among the levels above, since the state at a charge of −1 misses being stable by 0.01 eV where it comes nearest. In that state, it has 1 O at 1.89 Å, and one O atom has moved 1.5 Å away from it.", "At a charge of −1 and −3 at least one starting structure didn't settle, or moved atoms too far out for this cell, and is left out. At a charge of +5 the correction for the cell's size is 2.4 eV. It takes the charge as a point, and hasn't been tested here at so high a charge, so what rests on that state is less sure than usual.", "These further numbers aren't settled. States at a charge of −1 and −3 aren't counted, since a rearrangement reached the far half of the cell. If they are counted, then by r²SCAN's own states, at +5, +4, +3, +2, +1, 0, −1, −2 and −3, (+3/−1) lies 2.07 eV below the conduction-band bottom, and (−1/−3) lies 1.43 eV below the conduction-band bottom.", "The chemical potentials rest on energies at 0 K in r²SCAN, by our DFT code, of the elements, the host and any competing phases, each relaxed within its symmetry and searched for lower magnetic states in small cells. Those phases were picked from lists of known and predicted crystals by earlier calculations and learned potentials' estimates, so one may have been missed. Unmeasured cells that seem to be only the host with a little of the guest weren't counted."], "on HSE06": ["The defect's levels aren't settled, since at a charge of −1 and −3 a rearrangement reached the far half of the cell. Started from the same rearrangement, the perfect supercell gains nothing that matters in PBEsol, so the rearrangement is the defect's own, and reaches too far for this cell. The study goes on without counting those runs of the defect, so none of the numbers below is settled.", "Our DFT code then relaxed the perfect cell and twelve of the defect's structures in HSE06, on the same lattice. The perfect cell's atoms moved by up to 0.02 Å, which gained 0.02 eV, and the defect's structures were given the same moves beforehand. The valence-band top and the gap of 5.71 eV are HSE06's by our DFT code for the crystal's own cell, whose atoms were relaxed likewise, but on a k-mesh and with its symmetry kept. That hardly changed the gap.", "At each structure's end our DFT code searched for a lower electronic state, with the net spin free. The atoms were held in that search, so it can miss a state that is lower only once they have moved. For the states that count it found none more than 0.03 eV lower.", "At a charge of −2 the defect was also relaxed from the structure and spin that it has in DD-RSH-CAM, which gave no clearly lower state that it holds tightly.", "As the Fermi level rises through the gap, the defect's charge goes from +5 to +3, then +1, then −1, then −2, then −3. (+5/+3) lies 2.89 eV above the valence-band top and 2.82 eV below the conduction-band bottom. It takes more than one electron at once (negative U), and there the charge +4 lies 0.88 eV higher. (+3/+1) lies 3.98 eV above the valence-band top and 1.73 eV below the conduction-band bottom. It takes more than one electron at once (negative U), and there the charge +2 lies 0.84 eV higher. (+1/−1) lies 3.99 eV above the valence-band top and 1.72 eV below the conduction-band bottom. It takes more than one electron at once (negative U), and there the charge 0 lies 0.32 eV higher. (−1/−2) lies 4.04 eV above the valence-band top and 1.66 eV below the conduction-band bottom. (−2/−3) lies 4.48 eV above the valence-band top and 1.23 eV below the conduction-band bottom.", "Counting from the valence-band top, the study from r²SCAN's energies, in the same gap, has (+5/+3) at 2.84 eV; (+3/+1) at 3.85 eV; (+1/−2) at 3.94 eV; (−2/−3) at 4.47 eV.", "At a charge of −3, it has 6 Zr at 2.58 to 2.77 Å and 8 O at 2.59 to 2.69 Å, and 4 O atoms have moved 0.7 to 0.8 Å away from it. At a charge of −2, with one unpaired electron and 45% of the atoms' spin on one As and one O, it has 7 O at 2.33 to 2.78 Å and 5 Zr at 2.52 to 2.76 Å, and 2 O atoms have moved 1.0 to 1.2 Å away from it. At a charge of −1, it has 1 O at 1.87 Å, and one O atom has moved 1.4 Å away from it. At a charge of +1, it has 4 O at 1.90 to 2.27 Å, and one O atom has moved 0.7 Å off its site. At a charge of +3, it has 4 O at 1.76 to 1.95 Å, and one Zr atom has moved 1.6 Å away from it.", "The defect's own relaxation in HSE06 gained 0.03 eV at +5, 0.05 eV at +4, 0.04 eV at +3, 0.06 eV at +2, 0.05 eV at +1, 0.05 eV at 0, 0.04 eV at −1, 0.04 eV at −2 and 0.03 eV at −3.", "At a charge of −1 the defect can capture a hole from the valence-band top, which frees 3.67 eV. Its luminescence isn't settled, since its levels aren't, so these numbers are only for information. The atoms then rearrange, by 15.4 amu^½ Å in mass-weighted distance, and give 1.66 eV to phonons, so the emission peaks at 2.01 eV. Of that relaxation, 0.39 eV is the correction for the cell's size, mostly for the ions' polarisation beyond it. The motion and its forces are only those within the cell. An atom moves by 1.5 Å or more, even to the nearest copy of the final structure. By the forces that set off that motion, the phonons' mean energy is 39 meV, and so the Huang–Rhys factor is 42. That makes the band 0.60 eV wide at half its height in the cold, and 0.75 eV at 300 K. The two states' parabolas cross 0.61 eV up, which is the classical barrier to capture without light. Any error in HSE06's gap passes into these energies. The two charges' structures weren't found in matching places and orientations, and copies that are alike in the crystal can differ in energy in this supercell at its one k-point. So the final state was relaxed again from its copy nearest the initial structure, and ended 0.31 eV higher. The relaxation above is to the state as first found, and is unsure by at least that difference, which is 18% of it. This capture is at the level (0/−1), 3.67 eV above the valence-band top and 2.04 eV below the conduction-band bottom. That isn't among the levels above, since the state at a charge of 0 misses being stable by 0.32 eV where it comes nearest. In that state, with one unpaired electron and 34% of the atoms' spin on one As, it has 2 O at 1.91 to 2.22 Å, and 2 O atoms have moved 0.9 Å away from it.", "At a charge of −1 and −3 at least one starting structure didn't settle, or moved atoms too far out for this cell, and is left out. At a charge of +5 the correction for the cell's size is 0.8 eV. It takes the charge as a point, and hasn't been tested here at so high a charge, so what rests on that state is less sure than usual.", "These further numbers aren't settled. States at a charge of −1 and −3 aren't counted, since a rearrangement reached the far half of the cell before the hybrid's own relaxation. If they are counted, then by HSE06's own states, at +5, +4, +3, +2, +1, 0, −1, −2 and −3, (+3/−1) lies 1.98 eV below the conduction-band bottom, and (−1/−3) lies 1.46 eV below the conduction-band bottom."], "on DD-RSH-CAM": ["The defect's levels aren't settled, since at a charge of −1 and −3 a rearrangement reached the far half of the cell. Started from the same rearrangement, the perfect supercell gains nothing that matters in PBEsol, so the rearrangement is the defect's own, and reaches too far for this cell. The study goes on without counting those runs of the defect, so none of the numbers below is settled.", "Our DFT code then relaxed the perfect cell and twelve of the defect's structures in DD-RSH-CAM, on the same lattice. The perfect cell's atoms moved by up to 0.03 Å, which gained 0.08 eV, and the defect's structures were given the same moves beforehand. The valence-band top and the gap of 6.64 eV are DD-RSH-CAM's by our DFT code for the crystal's own cell, whose atoms were relaxed likewise, but on a k-mesh and with its symmetry kept. That widened the gap by 0.03 eV. DD-RSH-CAM's share of exact exchange falls from 100% at short range to 20% at long range, which is the inverse of the crystal's electronic permittivity, and is half way between at 0.3 Å. Where a band edge is made of d levels whose shell isn't full, DD-RSH-CAM's gap can be far too wide: by 1 to 3 eV in the monoxides from MnO to NiO (Liu et al., 2020, J. Phys.: Condens. Matter 32, 015502). In our tests it is 0.7 eV too wide in TiO₂, whose shell is empty, and in LiCoO₂, whose cobalt has no moment, it is 6.5 eV where HSE06 gives 4.2.", "At each structure's end our DFT code searched for a lower electronic state, with the net spin free. The atoms were held in that search, so it can miss a state that is lower only once they have moved. For the states that count it found none more than 0.03 eV lower.", "At a charge of −2 the defect was also relaxed from the structure and spin that it has in HSE06, which gave no clearly lower state that it holds tightly.", "As the Fermi level rises through the gap, the defect's charge goes from +5 to +3, then −1, then −2, then −3. (+5/+3) lies 3.55 eV above the valence-band top and 3.09 eV below the conduction-band bottom. It takes more than one electron at once (negative U), and there the charge +4 lies 0.92 eV higher. (+3/−1) lies 4.63 eV above the valence-band top and 2.01 eV below the conduction-band bottom. It takes more than one electron at once (negative U), and there the charge +2 lies 1.03 eV higher, +1 lies 0.10 eV higher and 0 lies 0.46 eV higher. (−1/−2) lies 4.75 eV above the valence-band top and 1.89 eV below the conduction-band bottom. (−2/−3) lies 5.01 eV above the valence-band top and 1.63 eV below the conduction-band bottom.", "Counting from the valence-band top, the study from r²SCAN's energies, in HSE06's gap of 5.7 eV, has (+5/+3) at 2.84 eV; (+3/+1) at 3.85 eV; (+1/−2) at 3.94 eV; (−2/−3) at 4.47 eV. That puts (+5/+3) 2.86 eV, (+3/+1) 1.86 eV, (+1/−2) 1.77 eV and (−2/−3) 1.24 eV below HSE06's conduction-band bottom.", "At a charge of −3, it has 6 Zr at 2.59 to 2.78 Å and 8 O at 2.59 to 2.70 Å, and 4 O atoms have moved 0.7 to 0.8 Å away from it. At a charge of −2, with one unpaired electron and 49% of the atoms' spin on one As and one O, it has 7 O at 2.38 to 2.78 Å and 5 Zr at 2.55 to 2.77 Å, and one O atom has moved 1.2 Å away from it. At a charge of −1, it has 1 O at 1.85 Å, and one O atom has moved 1.4 Å away from it. At a charge of +3, it has 4 O at 1.74 to 1.95 Å, and one Zr atom has moved 1.6 Å away from it. At a charge of +5, it has 6 O at 1.77 to 1.82 Å, and one Zr atom has moved 0.9 Å away from it.", "The defect's own relaxation in DD-RSH-CAM gained 0.10 eV at +5, 0.14 eV at +4, 0.13 eV at +3, 0.15 eV at +2, 0.12 eV at +1, 0.13 eV at 0, 0.10 eV at −1, 0.18 eV at −2 and 0.09 eV at −3.", "At a charge of −1 the defect can capture a hole from the valence-band top, which frees 4.17 eV. Its luminescence isn't settled, since its levels aren't, so these numbers are only for information. The atoms then rearrange, by 15.4 amu^½ Å in mass-weighted distance, and give 1.60 eV to phonons, so the emission peaks at 2.58 eV. Of that relaxation, 0.39 eV is the correction for the cell's size, mostly for the ions' polarisation beyond it. The motion and its forces are only those within the cell. An atom moves by 1.5 Å or more, even to the nearest copy of the final structure. By the forces that set off that motion, the phonons' mean energy is 41 meV, and so the Huang–Rhys factor is 39. That makes the band 0.60 eV wide at half its height in the cold, and 0.74 eV at 300 K. The two states' parabolas cross 1.0 eV up, which is the classical barrier to capture without light. Any error in DD-RSH-CAM's gap passes into these energies. The two charges' structures weren't found in matching places and orientations, and copies that are alike in the crystal can differ in energy in this supercell at its one k-point. So the final state was relaxed again from its copy nearest the initial structure, and ended 0.25 eV higher. The relaxation above is to the state as first found, and is unsure by at least that difference, which is 16% of it. This capture is at the level (0/−1), 4.17 eV above the valence-band top and 2.46 eV below the conduction-band bottom. That isn't among the levels above, since the state at a charge of 0 misses being stable by 0.46 eV where it comes nearest. In that state, with one unpaired electron and 35% of the atoms' spin on one As, it has 2 O at 1.87 to 2.25 Å, and 2 O atoms have moved 0.9 Å away from it.", "At a charge of −1 and −3 at least one starting structure didn't settle, or moved atoms too far out for this cell, and is left out. At a charge of +5 the correction for the cell's size is 0.8 eV. It takes the charge as a point, and hasn't been tested here at so high a charge, so what rests on that state is less sure than usual.", "These further numbers aren't settled. States at a charge of −1 and −3 aren't counted, since a rearrangement reached the far half of the cell before the hybrid's own relaxation. If they are counted, then by DD-RSH-CAM's own states, at +5, +4, +3, +2, +1, 0, −1, −2 and −3, (+3/−1) lies 2.25 eV below the conduction-band bottom, and (−1/−3) lies 1.82 eV below the conduction-band bottom."]}, "run_times": ["HSE06 single point, with a search for lower states, in our DFT code (60 atoms): 186 s on 8 vCPUs (AMD EPYC).", "HSE06 relaxation, with a search for lower states, in our DFT code, 2 runs (60 to 61 atoms): 112 to 2,843 s each on 8 vCPUs (AMD EPYC, Intel Xeon).", "HSE06 band edges of the host in our DFT code (6 atoms): 7 s on 16 vCPUs (AMD EPYC).", "HSE06 relaxation of the host's own cell in our DFT code (6 atoms): 18 s on 8 vCPUs (AMD EPYC).", "HSE06 band edges of the host in our DFT code (6 atoms): 16 s on 8 vCPUs (AMD EPYC).", "HSE06 relaxation, with a search for lower states, in our DFT code, 12 runs (61 atoms): 14 to 29 s each on one H200.", "DD-RSH-CAM single point, with a search for lower states, in our DFT code (60 atoms): 276 s on 8 vCPUs (AMD EPYC).", "DD-RSH-CAM relaxation, with a search for lower states, in our DFT code, 2 runs (60 to 61 atoms): 160 to 3,784 s each on 8 vCPUs (AMD EPYC, Intel Xeon).", "DD-RSH-CAM band edges of the host in our DFT code (6 atoms): 8 s on 16 vCPUs (AMD EPYC).", "DD-RSH-CAM relaxation of the host's own cell in our DFT code (6 atoms): 31 s on 8 vCPUs (Intel Xeon).", "DD-RSH-CAM band edges of the host in our DFT code (6 atoms): 13 s on 8 vCPUs (AMD EPYC).", "DD-RSH-CAM relaxation, with a search for lower states, in our DFT code, 13 runs (60 to 61 atoms): 21 to 41 s each on one H200.", "HSE06 single point, with a search for lower states, in our DFT code (61 atoms): 17 s on one H200.", "DD-RSH-CAM single point, with a search for lower states, in our DFT code (61 atoms): 22 s on one H200."]}